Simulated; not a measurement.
{"formula": "Ag(VO)2(PO4)2", "space_group": "P2_1/c", "property": "electric field gradients and quadrupole couplings", "method": {"name": "r²SCAN+U (U = 1 eV on V)", "program": "dft", "known_error": "In our tests on 74 crystals, none a known magnet or with a U, 83 quadrupole couplings lay typically 10% from the measured ones, but small ones can be far off, and in four salts with nearly degenerate d orbitals Fe's Mössbauer splittings were mostly 1.6 to 3 times too large."}, "notes": ["The gradients are for atoms at rest. Vzz is the tensor's principal value of largest size. A coupling is the size of eQVzz/h, for the isotope's tabulated quadrupole moment Q (Stone, IAEA, INDC(NDS)-0833, 2021). A site's number counts its element's sites in the structure's order.", "The gradients are those of the magnetic state, whose order, uneven filling of the orbitals or slight distortion can give a site a gradient or an asymmetry that the structure's symmetry forbids. Where it makes a site's atoms differ, the largest is given. An NQR line leaves out the hyperfine field of that order, which would split it.", "The remaining notes are on the crystal's structure and ground state.", "r²SCAN+U can choose the wrong magnetic order, or give one to a crystal that really has none.", "A U can give moments to a compound with one d electron that really has none, as it does the metal SrVO₃, and VO₂, whose ions really pair."], "caution": "Some of these results are doubtful; see the notes after them.", "values": {"sites": {"Ag": {"Vzz_1e21_V_per_m2": -5.42, "asymmetry": 0.61}, "V1": {"Vzz_1e21_V_per_m2": 7.15, "asymmetry": 0.16, "Vzz_axis": "towards a neighbouring O", "isotope": "51V", "quadrupole_coupling_size_MHz": 8.99, "highest_NQR_line_MHz": 1.92}, "V2": {"Vzz_1e21_V_per_m2": -3.16, "asymmetry": 0.6, "Vzz_axis": "at 25° to its shortest bond (to O)", "isotope": "51V", "quadrupole_coupling_size_MHz": 3.98, "highest_NQR_line_MHz": 0.821}, "P1": {"Vzz_1e21_V_per_m2": -1.89, "asymmetry": 0.9}, "P2": {"Vzz_1e21_V_per_m2": -2.15, "asymmetry": 0.89}, "O1": {"Vzz_1e21_V_per_m2": 9.36, "asymmetry": 0.7, "isotope": "17O", "quadrupole_coupling_size_MHz": 5.79, "highest_NQR_line_MHz": 1.61}, "O2": {"Vzz_1e21_V_per_m2": 9.45, "asymmetry": 0.66, "isotope": "17O", "quadrupole_coupling_size_MHz": 5.85, "highest_NQR_line_MHz": 1.64}, "O3": {"Vzz_1e21_V_per_m2": 1.18, "asymmetry": 0.79, "isotope": "17O", "quadrupole_coupling_size_MHz": 0.729, "highest_NQR_line_MHz": 0.199}, "O4": {"Vzz_1e21_V_per_m2": 1.1, "asymmetry": 0.81, "isotope": "17O", "quadrupole_coupling_size_MHz": 0.678, "highest_NQR_line_MHz": 0.185}, "O5": {"Vzz_1e21_V_per_m2": 9.31, "asymmetry": 0.03, "isotope": "17O", "quadrupole_coupling_size_MHz": 5.76, "highest_NQR_line_MHz": 1.73}, "O6": {"Vzz_1e21_V_per_m2": 9.9, "asymmetry": 0.16, "isotope": "17O", "quadrupole_coupling_size_MHz": 6.13, "highest_NQR_line_MHz": 1.83}, "O7": {"Vzz_1e21_V_per_m2": 9.74, "asymmetry": 0.62, "isotope": "17O", "quadrupole_coupling_size_MHz": 6.03, "highest_NQR_line_MHz": 1.7}, "O8": {"Vzz_1e21_V_per_m2": 9.19, "asymmetry": 0.62, "isotope": "17O", "quadrupole_coupling_size_MHz": 5.69, "highest_NQR_line_MHz": 1.6}, "O9": {"Vzz_1e21_V_per_m2": 9.52, "asymmetry": 0.32, "isotope": "17O", "quadrupole_coupling_size_MHz": 5.89, "highest_NQR_line_MHz": 1.73}, "O10": {"Vzz_1e21_V_per_m2": 9.53, "asymmetry": 0.52, "isotope": "17O", "quadrupole_coupling_size_MHz": 5.9, "highest_NQR_line_MHz": 1.69}}}, "structure": {"cell": {"a": 5.253, "b": 8.12, "c": 16.939, "beta": 92.33}, "sites": [["Ag", "4e", 0.0581, 0.2174, 0.1823], ["V", "4e", 0.1472, 0.6334, 0.5708], ["V", "4e", 0.4636, 0.0329, 0.3514], ["P", "4e", 0.3518, 0.0774, 0.8167], ["P", "4e", 0.3682, 0.235, 0.516], ["O", "4e", 0.1109, 0.0322, 0.8595], ["O", "4e", 0.138, 0.1462, 0.0124], ["O", "4e", 0.1859, 0.6887, 0.1101], ["O", "4e", 0.2298, 0.5764, 0.8203], ["O", "4e", 0.3219, 0.5055, 0.2344], ["O", "4e", 0.3414, 0.1104, 0.4469], ["O", "4e", 0.3473, 0.1359, 0.5937], ["O", "4e", 0.353, 0.2347, 0.3014], ["O", "4e", 0.3813, 0.6737, 0.4855], ["O", "4e", 0.4041, 0.5195, 0.6408]], "relaxed_in": "r²SCAN+U (U = 1 eV on V)", "starting_structure": "a measured one from the Crystallography Open Database"}, "ground_state": {"method": "r²SCAN+U", "program": "dft", "energy_above_hull_meV_per_atom": 0, "magnetic_order": "antiferromagnetic"}, "notes_on_the_results": {"notes": ["By Löwdin's projections, V1's d orbitals hold 3.19 electrons, and dxy + dx²−y² − (dxz + dyz)/2 − dz² is +0.31, with z along the axis of Vzz; V2's d orbitals hold 3.11 electrons, and dxy + dx²−y² − (dxz + dyz)/2 − dz² is −0.28, with z along the axis of Vzz. These counts move charge from anions to cations, so they compare only between sites with like neighbours, and to about 0.03 electron. A positive imbalance makes Vzz more positive, but uneven p orbitals, which aren't counted, often outweigh it.", "Where the asymmetry is near 1, Vzz's sign and axis say little.", "The remaining notes are on the crystal's structure and ground state.", "The electrons with a U may settle in several states, and this is the lowest that a search found in this cell."]}, "run_times": {"this_property": ["r²SCAN+U single point with electric field gradients (120 atoms, 60 k-points, spin-polarised): 11 min on 32 vCPUs (AMD EPYC).", "r²SCAN+U single point (120 atoms, 60 k-points, spin-polarised): 15 min on 32 vCPUs (AMD EPYC).", "Together these used 14 vCPU-hours."]}}